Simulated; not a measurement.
{"formula": "Y5Ni2Pt", "space_group": "I4/mcm", "property": "orbital make-up of the electronic states", "method": {"name": "r²SCAN, with Löwdin's projections of the states", "program": "our DFT code", "known_error": "In our tests on 61 crystals, our DFT code and VASP agreed within 0.05 eV on a centre and 1 point on a share nine times in ten, but another choice of orbitals often changes a share by 10 to 60% of itself, and typically moves a centre by 0.1 eV, or by 0.3 for an early metal's d and 0.7 for a metal's p."}, "notes": ["Our DFT code projects the states on free atoms' orbitals, made orthogonal by Löwdin's method, and our own script averages over energy, so counts and shares are approximate.", "A shell's centre is the mean energy of the middle 80% of its filled states, over all its element's atoms, and its marks are the means around their 10% and 90% points. Its count includes its share of the bonds, so a formally empty shell has one too.", "Energies are from the Fermi level, and states are counted down to −12 eV, or −17 for Y 4d. A shell may have gaps between its marks, so its centre is a mean and needn't be a level. Weight in a distant band can pull a mark far out, and the centre too.", "Densities of states are of both spins, and are converged to about 5%, except beside narrow peaks and in dips. Those at the Fermi level are averaged over about 0.1 eV, so beside a steep edge they take in its tail.", "The rest of the states lies in shells that aren't named, such as most elements' outer s, or in no orbital, as between the atoms. Most metals' empty p shells aren't projected on, so their neighbours' counts and shares take in part of that weight.", "The d shell of Y is wide enough to take in part of the neighbours' states, so its weight in the filled states and at the Fermi level can be too high.", "These states are calculated without spin–orbit coupling, which would split Pt 5d."], "caution": "The crystal's structure or ground state is in some doubt; see the notes after the results.", "values": {"filled_shells": {"Y 4d": {"electrons_per_atom": 2.1, "centre_eV": -1.85, "lower_mark_eV": -3.9, "upper_mark_eV": -0.2}, "Ni 3d": {"electrons_per_atom": 8.9, "centre_eV": -2.0, "lower_mark_eV": -2.7, "upper_mark_eV": -1.2}, "Pt 5d": {"electrons_per_atom": 9.0, "centre_eV": -3.65, "lower_mark_eV": -3.8, "upper_mark_eV": -3.0}}, "states_at_the_fermi_level_per_eV_per_atom": 1.0, "mean_states_per_eV_per_atom_in_ranges_from_the_fermi_level": {"−1.5 to 0 eV": 0.84, "−0.3 to 0 eV": 0.9, "0 to 0.3 eV": 1.03, "0 to 1.5 eV": 1.14}, "shares_at_the_fermi_level_percent": {"Y 4d": 69, "Ni 3d": 11, "Pt 5d": 2, "the rest": 18}, "states_at_the_fermi_level_per_eV_per_atom_of_its_element": {"Y 4d": 1.1, "Ni 3d": 0.46, "Pt 5d": 0.16}}, "structure": {"cell": {"a": 7.074, "c": 14.796}, "sites": [["Y", "4c", 0, 0, 0], ["Y", "16l", 0.1745, 0.6745, 0.1447], ["Ni", "8h", 0.3827, 0.8827, 0], ["Pt", "4a", 0, 0, 0.25]], "relaxed_in": "r²SCAN", "starting_structure": "a calculated one from the Alexandria database"}, "ground_state": {"method": "r²SCAN", "program": "our DFT code", "energy_above_hull_meV_per_atom": 34, "magnetic_order": "ferromagnetic", "kind_of_order_is_decided_in_this_method": false}, "notes_on_the_results": {"notes": ["Within 1.5 eV of the Fermi level the density of states, per eV and atom and averaged over about 0.1 eV, is highest (1.46) at −1.40 eV. Within 1.5 eV of the Fermi level it is lowest (0.43) at −0.85 eV.", "The remaining notes are on the crystal's structure and ground state.", "The magnetic order is undecided, since a rougher run with opposed spins, which are slight within the atomic spheres, ended near or below parallel spins and wasn't followed up. DFT often gives a metal weak moments that the real one lacks, so this one's may not be real."]}, "run_times": {"this_property": ["Our DFT code, r²SCAN single point with density of states (16 atoms, 6×6×6 k-mesh, 11×11×11 k-mesh for the density of states, spin-polarised): 3.4 min on 16 vCPUs (Intel Xeon)."]}}